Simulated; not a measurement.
{"formula": "Y4AuGaO", "space_group": "Cmcm", "property": "electric field gradients and quadrupole couplings", "method": {"name": "r²SCAN", "program": "dft", "known_error": "These runs use's own PAW data, which differ from the ground state's."}, "notes": ["The gradients are for atoms at rest. Vzz is the tensor's principal value of largest size. A coupling is the size of eQVzz/h, for the isotope's tabulated quadrupole moment Q (Stone, IAEA, INDC(NDS)-0833, 2021). A site's number counts its element's sites in the structure's order.", "Spin–orbit coupling is left out, which can move the gradients at and beside Au. In our tests it moved some heavy elements' by next to nothing, and Bi's in Bi₂Se₃ by over half."], "caution": "Some of these results are doubtful; see the notes after them.", "values": {"sites": {"Y1": {"Vzz_1e21_V_per_m2": -3.51, "asymmetry": 0.65}, "Y2": {"Vzz_1e21_V_per_m2": 2.37, "asymmetry": 0.68}, "Y3": {"Vzz_1e21_V_per_m2": 5.44, "asymmetry": 0.06}, "Au": {"Vzz_1e21_V_per_m2": 51.7, "asymmetry": 0.04, "Vzz_axis": "along b (towards a neighbouring Y)", "isotope": "197Au", "quadrupole_coupling_size_MHz": 684, "highest_NQR_line_MHz": 342}, "Ga": {"Vzz_1e21_V_per_m2": -0.36, "asymmetry": 0.25, "isotope": "69Ga", "quadrupole_coupling_size_MHz": 1.49, "highest_NQR_line_MHz": 0.751}, "O": {"Vzz_1e21_V_per_m2": 3.25, "asymmetry": 0.03, "isotope": "17O", "quadrupole_coupling_size_MHz": 2.01, "highest_NQR_line_MHz": 0.604}}}, "structure": {"cell": {"a": 6.604, "b": 14.656, "c": 6.595}, "sites": [["Y", "4c", 0, 0.0666, 0.25], ["Y", "4c", 0, 0.427, 0.25], ["Y", "8d", 0.25, 0.25, 0], ["Au", "4c", 0, 0.879, 0.25], ["Ga", "4c", 0, 0.6236, 0.25], ["O", "4c", 0, 0.2546, 0.25]], "relaxed_in": "r²SCAN", "starting_structure": "a calculated one from the Alexandria database"}, "ground_state": {"method": "r²SCAN", "program": "dft", "energy_above_hull_meV_per_atom": 62, "magnetic_order": "none"}, "notes_on_the_results": {"notes": ["By Löwdin's projections in the DFT code, Au's d orbitals hold 9.52 electrons, and dxy + dx²−y² − (dxz + dyz)/2 − dz² is +0.05, with z along the axis of Vzz. These counts move charge from anions to cations, so they compare only between sites with like neighbours, and to about 0.03 electron. A positive imbalance makes Vzz more positive, but uneven p orbitals, which aren't counted, often outweigh it.", "The gradient at Au is less sure than the known error says. Those of linear gold(I) were 11 to 38% too small, and those of square-planar gold(III) up to 1.9 mm/s off, most of all where the measured one is near zero.", "At Y1, Y2, Y3, Ga and O, a coarser mesh of k-points may change the gradient by up to a quarter, or by 0.04 × 10²¹ V/m² where it is small.", "The remaining notes are on the crystal's structure and ground state.", "The ground state's bands, in r²SCAN, touch or overlap only slightly, and that functional can close a real gap."]}, "run_times": {"this_property": ["r²SCAN single point with electric field gradients (14 atoms, 640 k-points): 84 s on 4 vCPUs (Intel Xeon).", "r²SCAN single point with electric field gradients on a coarser k-mesh as a check (14 atoms, 288 k-points): 39 s on 4 vCPUs (Intel Xeon).", "r²SCAN single point (14 atoms, 288 k-points): 18 s on 16 vCPUs (AMD EPYC).", "Together these used 13 vCPU-minutes."]}}